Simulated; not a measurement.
{"material": "amorphous Tm₀.₈Nb₀.₂O₁.₇ on InP", "family": "amorphous insulators on silicon, germanium and other cubic channels", "design": {"channel": "InP", "host": "Tm", "guest": "Nb", "share": 0.2, "nitrogen": 0}, "what": "one cell of amorphous Tm₀.₈Nb₀.₂O₁.₇", "formula": "Nb7Tm29O61", "method": "Quenched from the melt with the learned potential PET-MAD, which also gave the vibrations, and relaxed with its cell in r²SCAN (our DFT code). The gap with vibrations is from one snapshot, so its difference from the gap at rest is noisy. A gap is at Γ. It passes over one filled level for every 20 anions, and up to as many empty ones that are spread over fewer than ten atoms. The optical permittivity is from r²SCAN in VASP.", "check_against_measurements": {"summary": "This method failed its check, against internal photoemission from one group on 12 channels and photoemission from seven groups on silicon. Between channels, a change in the insulator's conduction edge over the channel's valence edge was 0.68 eV off (root mean square), where 0.5 was allowed and predicting no change gives 0.70. A change of insulator was 0.69 eV off for electrons, against 0.64, and 0.87 for holes, against 0.92. Without silica, both were about twice as far off as predicting no change. Against internal photoemission, the conduction edges of insulators other than silica lay 0.5 eV too low on silicon, on average, and 0.5 eV too high on germanium. Barriers for holes were 0.7 eV too high on average, and Al₂O₃'s and HfO₂'s on silicon 0.9 to 2.3 eV too high. Nine of the alloy channels weren't compared, SiGe among them. The channel's gap, which the barrier for electrons subtracts, is unchecked, as are the density, the permittivity and the bonds.", "properties": {}}, "known_limit": "Where our DFT code holds a lanthanide's 4f shell in the core, it uses pslibrary's PAW files with an added f projector. That projector was set by agreement with VASP, so a repeat in VASP isn't wholly independent.", "caveats": ["The learned potential treated Tm as Lu. DFT has Tm with its 4f shell in the core, so the edges leave out any 4f levels.", "By our own rule, a cell is partly crystallised if its cations' strongest Bragg peak is over half a perfect crystal's. Glassy ones have 0.15 to 0.4 of it, and some lie between.", "The hybrid's gaps of these glasses can miss those of real films by about 2 eV either way. Silica's is 9.9 eV against a measured 8.9 (Afanas'ev and Stesmans, 2000)."], "quench_ps": 14.1, "partly_crystallised": false, "density_g_cm3": 7.966, "optical_permittivity_zz": 3.875, "gap_ev": {"r2scan": 3.655, "hse06": 4.722, "dielectric_dependent_pbe0": 5.565, "dielectric_dependent_pbe0_with_vibrations": 5.366}, "cations": {"Nb": {"anions_around": 5.571, "median_bond_angstrom": 1.94}, "Tm": {"anions_around": 6.276, "median_bond_angstrom": 2.245}}, "largest_force_left_ev_angstrom": 0.013, "structure_from_learned_potential": {"lattice_angstrom": [[11.117, 0.0, 0.0], [0.0, 11.117, 0.0], [0.0, 0.0, 11.117]], "sites_fractional": [["O", 0.4089, 0.2369, 0.1097], ["O", 0.7138, 0.9234, 0.3459], ["O", 0.9761, 0.9226, 0.2595], ["O", 0.2009, 0.6214, 0.9224], ["Nb", 0.1151, 0.755, 0.8549], ["Tm", 0.2631, 0.3249, 0.0318], ["O", 0.0661, 0.5692, 0.6765], ["Tm", 0.1438, 0.9183, 0.6113], ["Tm", 0.5919, 0.6194, 0.1399], ["O", 0.7238, 0.9327, 0.0861], ["O", 0.7595, 0.6934, 0.2378], ["Tm", 0.8851, 0.956, 0.4279], ["O", 0.9286, 0.4801, 0.1504], ["O", 0.4533, 0.5058, 0.5379], ["O", 0.9602, 0.0104, 0.0259], ["Nb", 0.4699, 0.4173, 0.6781], ["Tm", 0.9291, 0.6763, 0.5924], ["O", 0.0224, 0.2921, 0.9168], ["Tm", 0.3839, 0.8547, 0.3843], ["Tm", 0.8548, 0.3729, 0.0043], ["O", 0.4991, 0.7682, 0.8078], ["O", 0.6841, 0.6008, 0.4299], ["Tm", 0.5889, 0.9848, 0.2104], ["O", 0.7971, 0.0594, 0.6032], ["Tm", 0.7225, 0.5947, 0.8577], ["Tm", 0.788, 0.0898, 0.0056], ["Tm", 0.3164, 0.1285, 0.2391], ["O", 0.2571, 0.9204, 0.2461], ["Nb", 0.8619, 0.5636, 0.2872], ["O", 0.0324, 0.0512, 0.5228], ["O", 0.2083, 0.4646, 0.4435], ["O", 0.8791, 0.2245, 0.1347], ["O", 0.4591, 0.0322, 0.3404], ["Nb", 0.3605, 0.1571, 0.7555], ["Tm", 0.8755, 0.8176, 0.1091], ["Tm", 0.5901, 0.8576, 0.9498], ["Tm", 0.42, 0.8779, 0.6777], ["O", 0.9863, 0.6827, 0.2254], ["Tm", 0.3944, 0.6044, 0.8789], ["O", 0.341, 0.2463, 0.616], ["O", 0.9332, 0.5606, 0.4336], ["Tm", 0.1188, 0.7925, 0.3134], ["Tm", 0.3152, 0.8347, 0.0811], ["Tm", 0.5487, 0.3195, 0.0065], ["Tm", 0.0032, 0.4007, 0.7562], ["O", 0.4063, 0.4447, 0.9779], ["O", 0.4942, 0.2582, 0.8183], ["O", 0.0081, 0.8223, 0.7328], ["O", 0.8463, 0.2807, 0.6921], ["O", 0.7116, 0.7177, 0.9996], ["O", 0.7077, 0.996, 0.8441], ["O", 0.5797, 0.3056, 0.5962], ["O", 0.2753, 0.0101, 0.7578], ["O", 0.2517, 0.2236, 0.8628], ["O", 0.4654, 0.9532, 0.0637], ["Tm", 0.5828, 0.4309, 0.4085], ["Nb", 0.6567, 0.77, 0.4166], ["O", 0.0385, 0.808, 0.4901], ["O", 0.1957, 0.444, 0.1605], ["Tm", 0.4858, 0.1519, 0.486], ["O", 0.7202, 0.247, 0.9157], ["O", 0.376, 0.2611, 0.3821], ["O", 0.4546, 0.7052, 0.0365], ["O", 0.53, 0.8124, 0.521], ["O", 0.9821, 0.0576, 0.7659], ["O", 0.0733, 0.2726, 0.6214], ["O", 0.4893, 0.5077, 0.2641], ["O", 0.7585, 0.4091, 0.2961], ["O", 0.3099, 0.9504, 0.5283], ["O", 0.794, 0.8129, 0.5259], ["O", 0.2703, 0.7007, 0.4192], ["O", 0.8742, 0.1448, 0.3557], ["O", 0.1763, 0.1426, 0.0895], ["O", 0.319, 0.4793, 0.7301], ["O", 0.2462, 0.7603, 0.7081], ["O", 0.5031, 0.0623, 0.6784], ["Tm", 0.023, 0.1059, 0.2043], ["Tm", 0.0884, 0.5836, 0.0896], ["O", 0.6731, 0.4691, 0.0358], ["O", 0.8777, 0.4929, 0.8612], ["O", 0.6599, 0.1634, 0.1537], ["Tm", 0.2366, 0.5896, 0.5844], ["O", 0.5382, 0.7829, 0.2796], ["Tm", 0.6713, 0.1806, 0.7373], ["Tm", 0.3001, 0.538, 0.2912], ["Tm", 0.203, 0.2819, 0.4684], ["Nb", 0.9482, 0.1534, 0.6346], ["O", 0.5598, 0.5122, 0.7801], ["O", 0.2244, 0.6875, 0.179], ["O", 0.7916, 0.7125, 0.7318], ["O", 0.6324, 0.2299, 0.3831], ["Nb", 0.762, 0.2361, 0.2746], ["O", 0.1847, 0.8808, 0.9384], ["O", 0.9928, 0.7269, 0.972], ["Tm", 0.8208, 0.8992, 0.7238], ["Tm", 0.1015, 0.0991, 0.9213], ["O", 0.1504, 0.1747, 0.3266]]}, "structure_after_r2scan": {"lattice_angstrom": [[10.88, -0.113, 0.079], [-0.113, 11.022, -0.065], [0.079, -0.065, 11.344]], "sites_fractional": [["O", 0.4056, 0.2283, 0.1104], ["O", 0.7163, 0.9248, 0.3542], ["O", 0.9681, 0.9142, 0.2709], ["O", 0.1925, 0.6066, 0.9011], ["Nb", 0.1027, 0.7441, 0.8344], ["Tm", 0.2488, 0.31, 0.0338], ["O", 0.062, 0.62, 0.6886], ["Tm", 0.1511, 0.9302, 0.6076], ["Tm", 0.5923, 0.6094, 0.1345], ["O", 0.7229, 0.9297, 0.0806], ["O", 0.7536, 0.6874, 0.2356], ["Tm", 0.8918, 0.9728, 0.4443], ["O", 0.9235, 0.4754, 0.145], ["O", 0.4526, 0.5177, 0.5377], ["O", 0.9611, 0.9795, 0.0238], ["Nb", 0.458, 0.4185, 0.6669], ["Tm", 0.9049, 0.6696, 0.5649], ["O", 0.0714, 0.39, 0.9668], ["Tm", 0.3806, 0.8551, 0.3847], ["Tm", 0.8655, 0.3693, 0.9933], ["O", 0.497, 0.7645, 0.8066], ["O", 0.7251, 0.606, 0.4469], ["Tm", 0.5945, 0.9838, 0.2108], ["O", 0.8153, 0.0549, 0.6224], ["Tm", 0.7328, 0.5811, 0.8494], ["Tm", 0.796, 0.0837, 0.9921], ["Tm", 0.3112, 0.1215, 0.2391], ["O", 0.2468, 0.9096, 0.2529], ["Nb", 0.8701, 0.568, 0.2753], ["O", 0.0468, 0.0899, 0.5563], ["O", 0.2028, 0.4562, 0.4539], ["O", 0.8859, 0.218, 0.1212], ["O", 0.4582, 0.0315, 0.3344], ["Nb", 0.3515, 0.1612, 0.7567], ["Tm", 0.8743, 0.809, 0.0916], ["Tm", 0.5852, 0.8494, 0.9537], ["Tm", 0.4253, 0.877, 0.678], ["O", 0.9863, 0.6839, 0.1882], ["Tm", 0.3937, 0.5965, 0.8794], ["O", 0.3299, 0.2505, 0.6209], ["O", 0.9787, 0.596, 0.3975], ["Tm", 0.1022, 0.7744, 0.3156], ["Tm", 0.31, 0.8227, 0.0899], ["Tm", 0.5466, 0.31, 0.0066], ["Tm", 0.0794, 0.448, 0.7906], ["O", 0.4005, 0.4366, 0.9783], ["O", 0.4859, 0.2524, 0.8224], ["O", 0.0237, 0.8881, 0.7618], ["O", 0.8114, 0.2831, 0.6638], ["O", 0.7148, 0.7095, 0.9912], ["O", 0.6973, 0.9876, 0.842], ["O", 0.5669, 0.3091, 0.5882], ["O", 0.2737, 0.0049, 0.7654], ["O", 0.2265, 0.2153, 0.857], ["O", 0.4638, 0.9448, 0.0744], ["Tm", 0.6001, 0.4344, 0.417], ["Nb", 0.6595, 0.7721, 0.4131], ["O", 0.029, 0.8255, 0.499], ["O", 0.1991, 0.4271, 0.1754], ["Tm", 0.473, 0.147, 0.4849], ["O", 0.7188, 0.2411, 0.9113], ["O", 0.3559, 0.2494, 0.3887], ["O", 0.456, 0.6978, 0.0343], ["O", 0.529, 0.8057, 0.5183], ["O", 0.9554, 0.1364, 0.8282], ["O", 0.0656, 0.3147, 0.648], ["O", 0.5029, 0.5054, 0.2761], ["O", 0.771, 0.4127, 0.3048], ["O", 0.3244, 0.9694, 0.5275], ["O", 0.7897, 0.8236, 0.5336], ["O", 0.2634, 0.6993, 0.4188], ["O", 0.8675, 0.1427, 0.3424], ["O", 0.1749, 0.1177, 0.0779], ["O", 0.3002, 0.4789, 0.7249], ["O", 0.2506, 0.7713, 0.6901], ["O", 0.4992, 0.0669, 0.6751], ["Tm", 0.0175, 0.0884, 0.1957], ["Tm", 0.1, 0.5573, 0.08], ["O", 0.6795, 0.4624, 0.0313], ["O", 0.8876, 0.4718, 0.8372], ["O", 0.6601, 0.1645, 0.1459], ["Tm", 0.2366, 0.5992, 0.5769], ["O", 0.5386, 0.7808, 0.2833], ["Tm", 0.6635, 0.1709, 0.7393], ["Tm", 0.3014, 0.5234, 0.3], ["Tm", 0.18, 0.2675, 0.4738], ["Nb", 0.9451, 0.1877, 0.6704], ["O", 0.5538, 0.5059, 0.7747], ["O", 0.2296, 0.6698, 0.1841], ["O", 0.805, 0.7029, 0.7271], ["O", 0.6288, 0.2347, 0.3732], ["Nb", 0.7621, 0.2393, 0.2642], ["O", 0.1931, 0.8527, 0.9391], ["O", 0.9779, 0.7125, 0.9411], ["Tm", 0.8209, 0.894, 0.7269], ["Tm", 0.1163, 0.0392, 0.9129], ["O", 0.1362, 0.164, 0.321]]}, "run_times": ["r²SCAN and HSE06 on the channel's crystal in our DFT code (8 atoms): 28 s on 16 vCPUs (AMD EPYC).", "melt, quench and vibrations of the glass with PET-MAD, 6 runs (97 atoms): 1,325 to 2,399 s each on 4 vCPUs (AMD EPYC, Intel Xeon).", "r²SCAN relaxation of the glass in our DFT code, 6 runs (97 atoms): 447 to 767 s each on 16 vCPUs (AMD EPYC, Intel Xeon).", "levels of the glass in our DFT code, once with HSE06 and twice with dielectric-dependent PBE0, 6 runs (97 atoms): 225 to 471 s each on 16 vCPUs (AMD EPYC, Intel Xeon).", "melt and quench of the insulator on the channel with PET-MAD, 10 runs (235 atoms): 542 to 2,800 s each on 16 vCPUs (AMD EPYC, Intel Xeon).", "r²SCAN relaxation of the stack in our DFT code, 10 runs (235 atoms): 263 to 876 s each on 16 vCPUs (AMD EPYC, Intel Xeon)."]}